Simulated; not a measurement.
{"formula": "TiO2", "space_group": "Pnma", "property": "electric field gradients and quadrupole couplings", "method": {"name": "r²SCAN", "program": "dft", "known_error": "In our tests on 74 crystals, 83 quadrupole couplings of various elements lay typically 10% from the measured ones, and within 25% four times in five, though small ones can be far off."}, "notes": ["The gradients are for atoms at rest. Vzz is the tensor's principal value of largest size. A coupling is the size of eQVzz/h, for the isotope's tabulated quadrupole moment Q (Stone, IAEA, INDC(NDS)-0833, 2021). A site's number counts its element's sites in the structure's order.", "The remaining notes are on the crystal's structure and ground state.", "A crystal with this formula and space group has been made, but this one began from another, predicted structure, and needn't have the same arrangement of atoms.", "In a wide-gap oxide of Ti, V, Nb, Ta, Mo or W, the gap in r²SCAN is typically 0 to 15% below the measured edge of absorption, by our tests."], "caution": "Some of these results are doubtful; see the notes after them.", "values": {"sites": {"Ti": {"Vzz_1e21_V_per_m2": 2.06, "asymmetry": 0.1, "Vzz_axis": "towards a neighbouring O", "isotope": "49Ti", "quadrupole_coupling_size_MHz": 12.3, "highest_NQR_line_MHz": 2.63}, "O1": {"Vzz_1e21_V_per_m2": 1.71, "asymmetry": 0.92, "isotope": "17O", "quadrupole_coupling_size_MHz": 1.06, "highest_NQR_line_MHz": 0.283}, "O2": {"Vzz_1e21_V_per_m2": 2.22, "asymmetry": 0.11, "isotope": "17O", "quadrupole_coupling_size_MHz": 1.38, "highest_NQR_line_MHz": 0.412}}}, "measured": ["Measured on TiO2 (P42/mnm): field gradient asymmetry 0.19 (for Ti, at room temperature, by nuclear magnetic resonance, on a powder).", "Measured on TiO2 (I41/amd): quadrupole coupling 4.79 MHz (for Ti, for ⁴⁹Ti, at room temperature, by nuclear magnetic resonance, on a powder)."], "structure": {"cell": {"a": 5.857, "b": 3.723, "c": 9.036}, "sites": [["Ti", "4c", 0.0061, 0.25, 0.1356], ["O", "4c", 0.5359, 0.25, 0.5829], ["O", "4c", 0.2736, 0.25, 0.2265]], "relaxed_in": "r²SCAN", "starting_structure": "a calculated one from the Open Quantum Materials Database"}, "ground_state": {"method": "r²SCAN", "program": "dft", "energy_above_hull_meV_per_atom": 67, "magnetic_order": "none"}, "notes_on_the_results": {"notes": ["Among the atoms of Ti, Vzz lies along 2 different directions.", "Where the asymmetry is near 1, Vzz's sign and axis say little.", "The remaining notes are on the crystal's structure and ground state.", "The crystal's relaxation moved far from the starting structure.", "The crystal lies 67 meV per atom above another structure of this formula, a measured one (COD 7206075) in space group I4_1/amd."]}, "run_times": {"this_property": ["r²SCAN single point with electric field gradients (12 atoms, 210 k-points): 8 s on 4 vCPUs (AMD EPYC)."]}}